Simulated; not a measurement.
{"formula": "Ca2AsP", "space_group": "P-6m2", "property": "band gap", "method": {"name": "HSE06, without phonons or spin–orbit coupling, but for the values that name the coupling", "program": "dft", "known_error": "In our tests on 27 semiconductors to which it gave under 1 eV, HSE06 missed the measured gap by 0.2 eV on average."}, "notes": ["In our tests on 16 gaps under 4 eV, HSE06 with the coupling was 0.2 eV narrower than measured on average, and it can be 1 eV narrower in an ionic crystal."], "values": {"band_gap_eV": 0.77, "gap_type": "direct", "valence_top_at": "Γ", "conduction_bottom_at": "Γ", "least_direct_gap_eV": 0.77, "band_gap_with_spin_orbit_eV": 0.71}, "structure": {"cell": {"a": 4.532, "c": 11.193}, "sites": [["Ca", "1a", 0, 0, 0], ["Ca", "1d", "1/3", "2/3", 0.5], ["Ca", "2i", "2/3", "1/3", 0.2441], ["As", "2g", 0, 0, 0.3848], ["P", "2h", "1/3", "2/3", 0.1039]], "relaxed_in": "r²SCAN+rVV10", "starting_structure": "a calculated one from the Alexandria database"}, "ground_state": {"method": "r²SCAN+rVV10", "program": "dft", "energy_above_hull_meV_per_atom": 17, "band_gap_eV": 0.39, "magnetic_order": "none"}, "notes_on_the_results": {"notes": ["The gap with spin–orbit coupling is HSE06's, less the 0.06 eV that the coupling takes from the gap in r²SCAN on this structure."]}, "run_times": {"this_property": ["HSE06 single point with band energies (8 atoms, 108 k-points, bands at 1 k-point): 19 s on 16 vCPUs (AMD EPYC).", "r²SCAN single point, 2 runs (8 atoms): 7 s (50 k-points) and 11 s (256 k-points) on 4 vCPUs (AMD EPYC).", "r²SCAN single point with band energies, 2 runs (8 atoms, 147 k-points): 8 s (bands at 3 k-points) and 19 s (bands at 71 k-points) on 4 vCPUs (AMD EPYC).", "r²SCAN+SOC single point with band energies (8 atoms, 108 k-points, with a search for the band edges over many further k-points): 16 s on 16 vCPUs (AMD EPYC).", "Together these used 12 vCPU-minutes.", "Of these, the runs added for a study of the band edges with spin–orbit coupling (methods run: r²SCAN, r²SCAN+SOC) used 7.3 vCPU-minutes.", "A calculation may also rest on runs that weren't added for it."]}}